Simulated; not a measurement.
{"formula": "CuFeCr4Se8", "space_group": "F-43m", "property": "electric field gradients and quadrupole couplings", "method": {"name": "r²SCAN", "program": "dft", "known_error": "In our tests on 74 crystals, none a known magnet or with a U, 83 quadrupole couplings lay typically 10% from the measured ones, but small ones can be far off, and in four salts with nearly degenerate d orbitals Fe's Mössbauer splittings were mostly 1.6 to 3 times too large."}, "notes": ["The gradients are for atoms at rest. Vzz is the tensor's principal value of largest size. A coupling is the size of eQVzz/h, for the isotope's tabulated quadrupole moment Q (Stone, IAEA, INDC(NDS)-0833, 2021). A site's number counts its element's sites in the structure's order.", "The gradients are those of the magnetic state, whose order, uneven filling of the orbitals or slight distortion can give a site a gradient or an asymmetry that the structure's symmetry forbids. Where it makes a site's atoms differ, the largest is given. An NQR line leaves out the hyperfine field of that order, which would split it.", "The remaining notes are on the crystal's structure and ground state.", "r²SCAN's large moments can open a gap in a chalcogenide or pnictide of Fe, Co or Ni that is really a metal, as FeSe is, though a real gap may also be over twice as wide.", "r²SCAN can choose the wrong magnetic order, or give one to a crystal that really has none."], "values": {"sites": {"Cu": {"Vzz_1e21_V_per_m2": 0.0}, "Fe": {"Vzz_1e21_V_per_m2": 0.0}, "Cr": {"Vzz_1e21_V_per_m2": -0.51, "asymmetry": 0.0, "Vzz_axis": "along ⟨111⟩", "isotope": "53Cr", "quadrupole_coupling_size_MHz": 1.86, "highest_NQR_line_MHz": 0.93}, "Se1": {"Vzz_1e21_V_per_m2": 4.47, "asymmetry": 0.0}, "Se2": {"Vzz_1e21_V_per_m2": 1.96, "asymmetry": 0.0}}}, "structure": {"cell": {"a": 10.448}, "sites": [["Cu", "4a", 0, 0, 0], ["Fe", "4c", 0.25, 0.25, 0.25], ["Cr", "16e", 0.6271, 0.6271, 0.6271], ["Se", "16e", 0.3826, 0.3826, 0.3826], ["Se", "16e", 0.8671, 0.8671, 0.8671]], "relaxed_in": "r²SCAN", "starting_structure": "a calculated one from the Materials Project"}, "ground_state": {"method": "r²SCAN", "program": "dft", "energy_above_hull_meV_per_atom": 0, "magnetic_order": "ferrimagnetic"}, "notes_on_the_results": {"notes": ["Among the atoms of Cr, Vzz lies along 4 different directions.", "By Löwdin's projections, Cr's d orbitals hold 4.75 electrons, and dxy + dx²−y² − (dxz + dyz)/2 − dz² is −0.03, with z along the axis of Vzz. These counts move charge from anions to cations, so they compare only between sites with like neighbours, and to about 0.03 electron. A positive imbalance makes Vzz more positive, but uneven p orbitals, which aren't counted, often outweigh it."]}, "run_times": {"this_property": ["r²SCAN single point with electric field gradients (14 atoms, 9×9×9 k-mesh, spin-polarised): 50 s on 16 vCPUs (AMD EPYC).", "r²SCAN single point with electric field gradients (14 atoms, 7×7×7 k-mesh, spin-polarised): 1.8 min on 4 vCPUs (AMD EPYC).", "r²SCAN single point (14 atoms, 7×7×7 k-mesh, spin-polarised): 2.5 min on 4 vCPUs (AMD EPYC).", "Together these used 31 vCPU-minutes."]}}